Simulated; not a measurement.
{"formula": "Na2BaPbBr6", "space_group": "R3", "property": "refractive index and optical absorption", "method": {"name": "r²SCAN+rVV10 by independent particles, moved to HSE06's gap, without excitons, local fields, phonons or spin–orbit coupling", "program": "dft", "known_error": "In our tests on 54 crystals with direct gaps over 1.2 eV, it missed the refractive index measured below the gap by 3% on average, while Abbe numbers were about a quarter too high, and absorption near the edge was often only half the measured."}, "notes": ["If p, d or f levels of Pb form a band edge, spin–orbit coupling mixes them, which can brighten a weak or forbidden transition, though not one that parity forbids, and can shrink the spread between polarisations.", "The onsets share the error of HSE06's gap. In our tests on ten halides of Tl or Pb, HSE06 without spin–orbit coupling missed the measured gap by 0.3 eV on average, either way.", "In our tests on five halides of Tl or Pb, HSE06's gap with the coupling was 0.4 to 1.0 eV narrower than the measured one.", "Coordinates of k are in the reciprocal axes of the conventional cell.", "The remaining notes are on the crystal's structure and ground state.", "Without spin–orbit coupling, the gap in r²SCAN+rVV10 of a halide of Tl or Pb is typically about 10% too narrow.", "With spin–orbit coupling a gap in r²SCAN+rVV10 is usually too narrow, so it needn't be nearer the real one than the gap without."], "caution": "Some of these results are doubtful; see the notes after them.", "values": {"refractive_index_at_long_wavelengths": 1.86, "electronic_permittivity": 3.47, "refractive_index_at_589_nm": 1.92, "refractive_index_at_589_nm_by_polarisation": {"across c": 1.93, "along c": 1.9}, "birefringence_at_long_wavelengths": 0.026, "birefringence_at_589_nm": 0.029, "abbe_number": 22, "onset_of_direct_absorption_at_1_per_μm_eV": 4.81, "onset_above_band_gap_eV": 0.12, "onset_of_direct_absorption_at_10_per_μm_eV": 4.97, "direct_absorption_at_589_nm_per_μm": 0, "efficiency_of_an_ideal_solar_cell_0.5_μm_thick_by_direct_absorption_percent": 0.0}, "structure": {"cell": {"a": 7.643, "c": 19.877}, "sites": [["Na", "3a", 0, 0, 0], ["Na", "3a", 0, 0, 0.493], ["Ba", "3a", 0, 0, 0.2055], ["Pb", "3a", 0, 0, 0.6949], ["Br", "9b", 0.024, 0.3178, 0.0905], ["Br", "9b", 0.0182, 0.6167, 0.2588]], "relaxed_in": "r²SCAN+rVV10", "starting_structure": "a calculated one from the Alexandria database"}, "ground_state": {"method": "r²SCAN+rVV10", "program": "dft", "energy_above_hull_meV_per_atom": 57, "magnetic_order": "none"}, "notes_on_the_results": {"notes": ["Every transition is moved up by 0.53 eV, which makes the least direct gap 4.81 eV, as in HSE06. The band gap in HSE06 is 4.70 eV, and without phonons nothing is absorbed between the two.", "The transition across r²SCAN+rVV10's least direct gap, at the zone-boundary point k = (0, 0, 1.5), is weak: its Kane energy 2|p|²/m is 0.95 eV, as a mean over polarisations (0.00 across c and 2.8 along c). The first transition at that point whose mean Kane energy is 1 eV or more lies 0.50 eV higher.", "Some polarisation reaches 1 per μm at 4.81 eV, and at 4.92 eV all of them do, a spread of 0.10 eV. By axis, it is first reached at 4.92 eV across c and 4.81 eV along c.", "Up to 12 eV, the mean ε₂, smoothed by 0.1 eV, has 5 peaks, of which the lowest in energy and the most prominent are 4.7 at 5.3 eV, 6.4 at 6.1 eV, 3.7 at 8.7 eV and 3.9 at 9.6 eV.", "Spin–orbit coupling, which is left out, narrows the least direct gap by 0.74 eV, and may move the onsets by as much."]}, "run_times": {"this_property": ["HSE06 single point with band energies (10 atoms, 16 k-points, bands at 3 k-points): 39 s on 16 vCPUs (Intel Xeon).", "r²SCAN+rVV10 single point with independent-particle optics (10 atoms, 4×4×4 k-mesh, 105 bands, k·p interpolation between the k-points): 1.7 min on 4 vCPUs (Intel Xeon).", "r²SCAN+rVV10 single point with independent-particle optics (10 atoms, 4×4×4 k-mesh, 1 k-point for the optics, 33 empty bands): 82 s on 4 vCPUs (Intel Xeon).", "Together these used 23 vCPU-minutes."]}}